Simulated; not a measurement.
{"formula": "Ca4AlSn3", "space_group": "I4/mcm", "property": "relaxed structure and formation energy", "method": {"name": "r²SCAN", "program": "dft", "known_error": "On alloys and other crystals with few anions or none in our tests, it missed measured formation enthalpies by 0.05 eV per atom and volumes by 1.5% on average. Its competing phases and elements may have used any of our builds. Put on one zero, their energies agreed within 0.13 meV per atom in nine of ten, but about one magnetic run in fifty ended in another state."}, "notes": ["A learned potential took the relaxation's first steps, and DFT finished it. No distortion of lower symmetry was looked for, except any that an order of spins or orbitals brings, so the crystal may be unstable against one.", "The values with spin–orbit coupling rest on a further run, with no atom moved. All the others leave it out.", "The hull is built from a list of measured and predicted phases of these elements, in the same method. Most of those were relaxed by a learned potential and then loosely by DFT, which in a few left the potential's cell as it was.", "The states at the Fermi level are averaged over about 0.1 eV.", "A label such as Sn1 counts that element's sites, in the structure's order.", "The formation energy is relative to fcc Ca, fcc Al and grey Sn.", "Our list of phases has no other structure of this formula, so none was compared.", "r²SCAN puts grey tin, the reference for Sn, about 0.1 eV per atom too far below white tin, the metal (against the real difference in Mehl et al., arXiv:2010.07168). So a metal's formation energy can be about 0.1 eV too high for each Sn atom, as our fit to measured intermetallics also finds, with a wide scatter. That changes its energy above the hull only where elemental Sn is a competing phase."], "structure": {"cell": {"a": 12.138, "c": 6.023}, "sites": [["Ca", "16k", 0.0832, 0.2154, 0], ["Al", "4b", 0, 0.5, 0.25], ["Sn", "4a", 0, 0, 0.25], ["Sn", "8h", 0.1459, 0.6459, 0]], "relaxed_in": "r²SCAN", "before_relaxation": {"source": "a calculated one from the Alexandria database", "space_group": "I4/mcm", "cell": {"a": 12.168, "c": 6.067}, "sites": [["Ca", "16k", 0.0827, 0.215, 0], ["Al", "4b", 0, 0.5, 0.25], ["Sn", "4a", 0, 0, 0.25], ["Sn", "8h", 0.1463, 0.6463, 0]]}}, "values": {"formation_energy_eV_per_atom": -0.654, "energy_above_hull_meV_per_atom": 26, "cohesive_energy_eV_per_atom": 3.37, "band_gap_eV": 0.0, "states_at_fermi_level_per_eV_per_atom": 0.12, "unenhanced_sommerfeld_coefficient_mJ_per_K2_per_mol_of_atoms": 0.28, "density_g_per_cm3": 4.07, "volume_Å3_per_atom": 27.73, "magnetic_order": "none", "formation_energy_with_spin_orbit_eV_per_atom": -0.655, "band_gap_with_spin_orbit_eV": 0.0, "states_at_fermi_level_with_spin_orbit_per_eV_per_atom": 0.12, "dimensions_of_bonding": 3, "is_polar": false, "nearest_neighbours_Å": {"Al–Sn": 2.92, "Sn–Sn": 3.01, "Ca–Sn": 3.18}, "neighbours": {"Ca": "6 Sn at 3.18 to 3.53 Å and 5 Ca (1 at 3.46, 2 at 3.63 and 2 at 3.77 Å)", "Al": "4 Sn at 2.92 Å and 2 Al at 3.01 Å", "Sn1": "2 Sn at 3.01 Å and 8 Ca at 3.18 Å", "Sn2": "2 Al at 2.92 Å (62° apart) and 8 Ca (2 at 3.25, 2 at 3.40 and 4 at 3.53 Å)"}, "shortest_distances_of_other_pairs_Å": {"Ca–Al": 3.9}, "lowest_mixture_of_other_formulas": [{"formula": "CaSn", "space_group": "Cmcm", "share_of_atoms": 0.625, "formation_energy_eV_per_atom": -0.75, "structure_is_from": "the Materials Project"}, {"formula": "CaAl2", "space_group": "Fd-3m", "share_of_atoms": 0.188, "formation_energy_eV_per_atom": -0.363, "structure_is_from": "the Materials Project"}, {"formula": "Ca2Sn", "space_group": "Pnma", "share_of_atoms": 0.188, "formation_energy_eV_per_atom": -0.766, "structure_is_from": "the Materials Project"}], "energy_above_that_mixture_meV_per_atom": 26}, "notes_on_the_results": {"notes": ["No moments survive from a start with parallel spins.", "It has no gap, as the valence and conduction bands overlap, by at least 0.66 eV.", "With spin–orbit coupling it has no gap, as the valence and conduction bands overlap by at least 0.71 eV. Without it there is none, as they overlap by at least 0.66 eV. The two overlaps come from different k-points, so a change in them needn't all be the coupling's."]}, "run_times": {"relaxation_and_ground_state": ["The learned potential PET-MAD, first guess at the structure, which DFT may not use (16 atoms): 16 s on 4 vCPUs (AMD EPYC).", "r²SCAN single point, 4 runs (16 atoms): from 12 s (81 k-points, light settings) to 25 s (192 k-points) on 4 vCPUs (AMD EPYC), summing to 77 s.", "r²SCAN relaxation, 2 runs (16 atoms): 12 s (81 k-points, 5 steps) and 19 s (192 k-points, 4 steps) on 16 vCPUs (AMD EPYC).", "r²SCAN single point with band energies, 4 runs (16 atoms, 160 k-points): from 11 s (bands at 11 k-points) to 34 s (bands at 231 k-points) on 16 vCPUs (AMD EPYC), summing to 74 s.", "r²SCAN single point with density of states (16 atoms, 45 k-points, 360-point k-mesh for the density of states): 11 s on 16 vCPUs (AMD EPYC).", "r²SCAN+SOC single point with density of states (16 atoms, 45 k-points, 360-point k-mesh for the density of states): 2.5 min on 16 vCPUs (Intel Xeon).", "r²SCAN+SOC single point with band energies (16 atoms, 45 k-points, bands at 11 k-points): 19 s on 16 vCPUs (AMD EPYC).", "Together these used 82 vCPU-minutes."]}}